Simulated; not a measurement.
{"formula": "AuSbS2", "space_group": "P-1", "property": "relaxed structure and formation energy", "method": {"name": "r²SCAN+rVV10", "program": "our DFT code", "known_error": "On layered crystals in our tests, it missed measured formation enthalpies by 0.08 eV per atom and volumes by 1.9% on average. Its competing phases and elements may have used any of our builds. Put on one zero, their energies agreed within 0.13 meV per atom in nine of ten, but about one magnetic run in fifty ended in another state."}, "notes": ["The values with spin–orbit coupling rest on a further run, with no atom moved. All the others leave it out. In our tests on six compounds, our DFT code and VASP differed by 0.01 eV per atom on average in the coupling's effect on the formation energy.", "The hull is built from a list of measured and predicted phases of these elements, in the same method. Most of those were relaxed by a learned potential and then loosely by DFT, which in a few left the potential's cell as it was.", "In our tests the cohesive energies of 22 transition metals missed by 0.4 eV per atom on average, and a compound carries its elements' errors in proportion.", "A label such as S1 counts that element's sites, in the structure's order.", "The formation energy is relative to fcc Au, rhombohedral Sb and orthorhombic S₈.", "The gap in r²SCAN+rVV10 is typically 20 to 30% too narrow, by our tests."], "caution": "Some of these results are doubtful; see the notes after them.", "structure": {"cell": {"a": 5.561, "b": 6.46, "c": 6.531, "alpha": 117.8, "beta": 84.66, "gamma": 100.7}, "sites": [["Au", "2i", 0.0389, 0.472, 0.2285], ["Sb", "2i", 0.3577, 0.1092, 0.3129], ["S", "2i", 0.2295, 0.8757, 0.8613], ["S", "2i", 0.4037, 0.7206, 0.2735]], "relaxed_in": "r²SCAN+rVV10", "before_relaxation": {"source": "a calculated one from the Alexandria database", "space_group": "P-1", "cell": {"a": 6.05, "b": 6.531, "c": 6.749, "alpha": 103.69, "beta": 99.54, "gamma": 104.16}, "sites": [["Au", "2i", 0.05, 0.4612, 0.2473], ["Sb", "2i", 0.3917, 0.0891, 0.2547], ["S", "2i", 0.2169, 0.8841, 0.8275], ["S", "2i", 0.4035, 0.7316, 0.3191]]}}, "values": {"formation_energy_eV_per_atom": -0.136, "energy_above_hull_meV_per_atom": 86, "cohesive_energy_eV_per_atom": 3.33, "band_gap_eV": 1.28, "gap_is_direct": false, "least_direct_gap_eV": 1.35, "density_g_per_cm3": 6.23, "volume_Å3_per_atom": 25.49, "magnetic_order": "none", "formation_energy_with_spin_orbit_eV_per_atom": -0.121, "band_gap_with_spin_orbit_eV": 1.21, "least_direct_gap_with_spin_orbit_eV": 1.31, "dimensions_of_bonding": 2, "is_polar": false, "nearest_neighbours_Å": {"Au–S": 2.29, "Sb–S": 2.46}, "neighbours": {"Au": "2 S at 2.29 and 2.30 Å (159° apart)", "Sb": "4 S at 2.46 to 2.76 Å [SbS₄, all to one side, with angles of 81 to 164°]", "S1": "1 Au at 2.30 Å and 2 Sb at 2.47 and 2.71 Å", "S2": "1 Au at 2.29 Å and 2 Sb at 2.46 and 2.76 Å"}, "shortest_distances_of_other_pairs_Å": {"Au–Au": 3.25, "Au–Sb": 3.44, "Sb–Sb": 3.9}, "lowest_mixture_of_other_formulas": [{"formula": "Au3SbS3", "space_group": "R3c", "share_of_atoms": 0.583, "formation_energy_eV_per_atom": -0.152, "structure_is_by_analogy": true}, {"formula": "Sb2S3", "space_group": "Pnma", "share_of_atoms": 0.417, "formation_energy_eV_per_atom": -0.319, "structure_is_from": "the Materials Project"}], "energy_above_that_mixture_meV_per_atom": 86}, "notes_on_the_results": {"notes": ["DFT reaches this structure both by itself and after a learned potential has taken the relaxation's first steps. No distortion of lower symmetry was looked for, except any that an order of spins or orbitals brings, so the crystal may be unstable against one.", "The crystal's relaxation moved far from the starting structure.", "Through its 4 S, Sb shares edges with 2 Sb. That count leaves out Au.", "The strongest bonds, judged by their lengths, form layers, and the shortest contact between those is S–S at 3.21 Å.", "Another structure of this formula, one built by analogy in space group C2/c, lies 39 meV per atom below the crystal. That structure has a formation energy of −0.175 eV per atom and 24.8 Å³ per atom, and is listed with 16 atoms in its primitive cell. On its own mesh of k-points, that structure's gap is 1.3 eV in r²SCAN+rVV10.", "No moments survive from a start with parallel spins.", "The band gap is indirect, from a point near k = (−0.18, 0.15, 0.09) to the zone-boundary point k = (0.5, −0.5, 0.5). The least direct gap lies at the zone-boundary point k = (0.5, −0.5, 0). Here k is in the reciprocal axes of the conventional cell."]}, "run_times": {"relaxation_and_ground_state": ["The learned potential PET-MAD, first guess at the structure, which DFT may not use (8 atoms): 22 s on 4 vCPUs (Intel Xeon).", "Our DFT code, r²SCAN+rVV10 single point, 3 runs (8 atoms): from 9 s (36 k-points) to 20 s (48 k-points, spin-polarised) on 4 vCPUs (AMD EPYC), summing to 43 s.", "Our DFT code, r²SCAN+rVV10 relaxation, 5 runs (8 atoms): from 10 s (36 k-points, 8 steps) to 33 s (210 k-points, 10 steps) on 16 vCPUs (AMD EPYC), summing to 84 s.", "Our DFT code, r²SCAN+rVV10 single point with band energies (8 atoms, 48 k-points, bands at 179 k-points): 10 s on 16 vCPUs (AMD EPYC).", "Our DFT code, r²SCAN+rVV10 single point with band energies, 2 runs (8 atoms, 48 k-points): 13 s (bands at 53 k-points) and 14 s (bands at 45 k-points) on 4 vCPUs (AMD EPYC).", "Our DFT code, r²SCAN+rVV10+SOC single point with band energies (8 atoms, 36 k-points, bands at 13 k-points): 9 s on 16 vCPUs (AMD EPYC).", "Together these used 34 vCPU-minutes."]}}